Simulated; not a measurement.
{"formula": "SmOBr", "space_group": "P4/nmm", "property": "band gap under pressure", "method": {"name": "r²SCAN+rVV10, from cells of slightly less and more volume with the shape and atoms relaxed, at 0 K", "program": "our DFT code", "known_error": "In our tests of r²SCAN on nine mostly stiff crystals without moments, the gap's dE/d ln V was on average 1.0 eV from the measured one and its dE/dP 7 meV per GPa, though a soft crystal's error per GPa can be many times that; none of those tests used our PAW files with 4f in the core."}, "notes": ["Its molecules, chains or layers are only weakly bound to one another, so the modulus, and any slope per GPa, is rough.", "The remaining notes are on the crystal's structure and ground state.", "Sm is calculated as trivalent, with its 4f electrons held in the core, so their moment and levels are left out. Its PAW file is pslibrary's, regenerated with an added f projector that was set by agreement with VASP.", "Sm's empty 4f level may really lie below the conduction band, and narrow the gap.", "The gap in r²SCAN+rVV10 is usually too narrow, unless a real 4f level lies inside it."], "caution": "Some of these results are doubtful; see the notes after them.", "values": {"gap_slope_with_pressure_meV_per_GPa": null, "gap_slope_with_log_volume_eV": null, "least_direct_gap_slope_with_log_volume_eV": null, "hydrostatic_bulk_modulus_GPa": 20.2}, "structure": {"origin_choice": 2, "cell": {"a": 3.94, "c": 7.909}, "sites": [["Sm", "2c", 0.25, 0.25, 0.1479], ["O", "2a", 0.75, 0.25, 0], ["Br", "2c", 0.25, 0.25, 0.6531]], "relaxed_in": "r²SCAN+rVV10", "starting_structure": "a measured one from the Crystallography Open Database"}, "ground_state": {"method": "r²SCAN+rVV10", "program": "our DFT code", "energy_above_hull_meV_per_atom": 0, "band_gap_eV": 4.86, "magnetic_order_without_4f_moments": "none"}, "notes_on_the_results": {"notes": ["With 2% less and more volume (steps of 0.02 in ln V), and the shape and atoms relaxed, the pressure changes by +0.42 and −0.39 GPa, which is a bulk modulus of 20.2 GPa. Each 1% of volume changes a by −0.06% and c by 1.13%.", "The r²SCAN+rVV10 gap changes by +26 meV when squeezed and by +5 meV when stretched. Those make no single slope. The squeezed side alone gives a dE/d ln V of −1.32 eV and the stretched side 0.25, and neither counts as a result.", "The least direct gap changes by +26 meV when squeezed and by +5 meV when stretched. Those make no single slope. The squeezed side alone gives a dE/d ln V of −1.32 eV and the stretched side 0.25, and neither counts as a result."]}, "run_times": {"this_property": ["Our DFT code, r²SCAN+rVV10 relaxation in a fixed cell, 5 runs (6 atoms, 294 k-points): from 7 s (1 step) to 21 s (4 steps) on 4 vCPUs (AMD EPYC), summing to 62 s.", "Our DFT code, r²SCAN+rVV10 single point with band energies, 3 runs (6 atoms, 64 k-points, bands at 26 k-points): 6 to 9 s each on 4 vCPUs (AMD EPYC), summing to 23 s.", "Together these used 5.7 vCPU-minutes."]}}